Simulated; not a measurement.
{"formula": "SbP2O7", "space_group": "P2_1/c", "property": "Mössbauer parameters", "of": {"nucleus": "121Sb"}, "method": {"name": "r²SCAN", "program": "dft", "known_error": "In our tests its isomer shifts missed 16 measured ones by 0.5 mm/s on average, and its quadrupole couplings missed 83 measured ones of various elements, three of them Sb's, by 10% in the median."}, "notes": ["The parameters are for atoms at rest. Velocities are for the γ ray of 37.13 keV. The coupling is eQVzz, for the ground level's tabulated quadrupole moment Q of −543 mb (Stone, IAEA, INDC(NDS)-0833, 2021). A site's number counts its element's sites in the structure's order.", "The isomer shift is against InSb, from the density at the nucleus by a straight line that is fitted to the measured shifts of 16 sites. In our tests that line put InSb itself at +0.47 mm/s, and not at zero. How well it ranks similar crystals hasn't been tested.", "Spin–orbit coupling is left out, which can move the gradients at and beside Sb. In our tests it moved some heavy elements' by next to nothing, and Bi's in Bi₂Se₃ by over half.", "The remaining notes are on the crystal's structure and ground state.", "The gap in r²SCAN is typically 20 to 30% too narrow, by our tests."], "caution": "The crystal's structure or ground state is in some doubt; see the notes after the results.", "values": {"sites": {"Sb1": {"isomer_shift_mm_per_s": -9.39, "quadrupole_coupling_mm_per_s": 8.09, "Vzz_1e21_V_per_m2": -18.5, "asymmetry": 0.37, "Vzz_axis": "at 41° to its shortest bond (to O)"}, "Sb2": {"isomer_shift_mm_per_s": 10.15, "quadrupole_coupling_mm_per_s": -1.77, "Vzz_1e21_V_per_m2": 4.03, "asymmetry": 0.09, "Vzz_axis": "towards a neighbouring O"}}, "mean_isomer_shift_mm_per_s": 0.38}, "structure": {"cell": {"a": 8.114, "b": 15.854, "c": 8.277, "beta": 90.04}, "sites": [["Sb", "4e", 0.1302, 0.1288, 0.4875], ["Sb", "4e", 0.3481, 0.6322, 0.5379], ["P", "4e", 0.0428, 0.1702, 0.8859], ["P", "4e", 0.2471, 0.5898, 0.1524], ["P", "4e", 0.2826, 0.0732, 0.0675], ["P", "4e", 0.4649, 0.6704, 0.9145], ["O", "4e", 0.0168, 0.1609, 0.7063], ["O", "4e", 0.1224, 0.6726, 0.522], ["O", "4e", 0.1275, 0.6601, 0.1179], ["O", "4e", 0.1277, 0.0864, 0.9509], ["O", "4e", 0.1505, 0.2428, 0.939], ["O", "4e", 0.1795, 0.5032, 0.1421], ["O", "4e", 0.2662, 0.5215, 0.6111], ["O", "4e", 0.2801, 0.1289, 0.21], ["O", "4e", 0.3465, 0.6051, 0.3114], ["O", "4e", 0.3566, 0.1553, 0.6193], ["O", "4e", 0.3547, 0.6671, 0.7637], ["O", "4e", 0.4003, 0.5972, 0.0263], ["O", "4e", 0.4295, 0.085, 0.9494], ["O", "4e", 0.4366, 0.7454, 0.4996]], "relaxed_in": "r²SCAN", "starting_structure": "a measured one from the Crystallography Open Database"}, "ground_state": {"method": "r²SCAN", "program": "dft", "energy_above_hull_meV_per_atom": 0, "magnetic_order": "none"}, "notes_on_the_results": {"notes": ["By Löwdin's projections, Sb1's valence shell holds 1.84 s and 1.52 p electrons, of which the p orbital along the axis of Vzz holds 0.60 electrons, and the two across it 0.46 each on average; Sb2's valence shell holds 0.89 s and 1.65 p electrons, of which the p orbital along the axis of Vzz holds 0.55 electrons, and the two across it 0.55 each on average. These counts move charge from anions to cations, so they compare only between sites with like neighbours, and to about 0.03 electron. In our tests an imbalance of under 0.2 electron followed the gradient poorly. In a few test crystals an s electron was worth about −19 mm/s of shift, and a p electron +1.", "The remaining notes are on the crystal's structure and ground state.", "The crystal's relaxation moved far from the starting structure."]}, "run_times": {"this_property": ["r²SCAN single point with electric field gradients (80 atoms, 48 k-points): 44 s on 16 vCPUs (AMD EPYC).", "r²SCAN single point (80 atoms, 48 k-points): 88 s on 16 vCPUs (AMD EPYC).", "Together these used 35 vCPU-minutes."]}}